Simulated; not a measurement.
{"material": "YAs on AlN(000-1)", "family": "contacts to nitride semiconductors", "design": {"semiconductor": "AlN", "face": "(000-1)", "contact": "YAs"}, "name": "YAs on AlN(000-1)", "semiconductor": "AlN", "semiconductor_face": "(000-1)", "contact": "YAs", "contact_structure": "rock salt", "contact_space_group": "Fm-3m", "spin": "none, so any magnetic order is left out", "terminating_element": null, "segregated_element": null, "method": "Periodic cells of alternating semiconductor and contact, each with two interfaces and its own orientation of the contact, which takes the strain. The learned potential PET-MAD chose each cell's endings and arrangement. Our DFT code then relaxed all but the semiconductor's middle in r²SCAN (PAW, 480 eV). A barrier joins r²SCAN's Fermi level to the bulk's HSE06 band edges through the electrostatic potential in that middle, with spin–orbit coupling in the valence edge. It is the named face's, and the interface energy is the mean of that face's and the opposite one's. The interface energy is against the bulk semiconductor and the strained contact, whose strain energy is the learned potential's, at the chemical potentials given, which are in the middle of any range that is left free, and against the pure element for any added atoms. That with no reservoir has each cell at the potentials that favour it least, of those that the two crystals allow. A relaxation has settled once its forces are under 0.12 eV/Å and the next step promises under 0.03 eV, or once they are under 0.35 eV/Å and two steps have gained under 0.03 eV.", "check_against_measurements": {"summary": "This method failed its comparison with measurements on such contacts. Against published electron barriers of 13 contacts on GaN and AlN, it was 1.16 eV off (root mean square), though studies of n-type and p-type layers differ by more than that among themselves. Within one study, the difference between two contacts was 1.00 eV off, which is worse than the 0.42 eV of predicting none. AlGaN₂, BN, most compounds and interface energies are unchecked. That comparison came before the search was made to favour stoichiometric faces, and a rerun of most of its cases was still worse than predicting none. The calculated gaps of GaN and AlN are 3.15 and 5.61 eV, against a measured 3.43 (Liu et al., MRS Proceedings) and 6.02 (Physical Review B 82, 075208, 2010). So these values are this method's, and aren't known to be a real contact's.", "properties": {}}, "notes": ["with one cell, the barrier is that of the arrangement found, and another search could give a different one", "on this polar face the barrier is rough, as the potential's slope in the semiconductor's middle is followed in a straight line to the face", "arsenic's chemical potential is against its layers as r²SCAN relaxed them, which lie much further apart than in grey arsenic", "every interface is clean and at 0 K; the search lets the outer 3 to 4 Å of each crystal mix, which for a reactive metal can take up most or all of the contact, as that may be only 11 Å thick", "the search is short and can miss the lowest arrangement, and the barriers have no image lowering or band bending", "the k-mesh is shifted to leave out the zone's centre, so states at a band's very edge aren't sampled; a negative barrier means that the Fermi level lies in the band, and its size is rough", "VASP supplied the band edges' small steps from the k-mesh to the true extrema, and the spin–orbit shift", "in choosing the cells, any more or less N than a stoichiometric face has was priced at whichever end of the semiconductor's range of chemical potentials favours it least", "the search could add or remove outer atoms, so the element that meets the contact needn't be the one that usually ends this face"], "electron_barrier_eV": 2.3, "hole_barrier_eV": 3.3, "hse06_band_gap_eV": 5.61, "interface_energy_J_per_m2": 1.67, "interface_energy_with_no_reservoir_J_per_m2": 1.67, "values_are": "means over the cells", "cells_without_a_result": 0, "barrier_standard_error_eV": 0.27, "barrier_standard_error_is": "from the 0.27 eV by which such a contact's cells usually scatter", "chemical_potentials_against_the_elements_eV": {"Al": -1.63, "N": -1.63, "Y": -1.83, "As": -1.83}, "cells": [{"contact_face": "(111)", "contact_strains_percent": [-0.2, -0.2], "area_angstrom2": 58.5, "formula": "Al63As16N63Y16", "electron_barrier_eV": 2.3, "hole_barrier_eV": 3.3, "interface_energy_J_per_m2": 1.67, "rough_electron_barrier_at_the_opposite_face_eV": 3.29, "k_mesh": [4, 4, 1], "largest_force_eV_per_angstrom": 0.012, "relaxation_settled": true, "thickest_mixed_layer_angstrom": 0.0, "contact_atoms": 32, "contact_atoms_over_3.6_angstrom_from_the_semiconductors": 24, "structure_from_the_learned_potential": {"lattice_angstrom": [[6.212, 5.38, 0.0], [-7.765, 2.69, 0.0], [-2.31, 1.268, 36.425]], "species": ["Y", "Y", "Y", "Y", "As", "As", "As", "As", "Al", "Al", "Al", "Al", "Al", "Al", "Al", "N", "N", "N", "N", "N", "N", "N", "Al", "Al", "Al", "Al", "Al", "Al", "Al", "N", "N", "N", "N", "N", "N", "N", "Al", "Al", "Al", "Al", "Al", "Al", "Al", "N", "N", "N", "N", "N", "N", "N", "Al", "Al", "Al", "Al", "Al", "Al", "Al", "N", "N", "N", "N", "N", "N", "N", "Al", "Al", "Al", "Al", "Al", "Al", "Al", "N", "N", "N", "N", "N", "N", "N", "Al", "Al", "Al", "Al", "Al", "Al", "Al", "N", "N", "N", "N", "N", "N", "N", "Al", "Al", "Al", "Al", "Al", "Al", "Al", "N", "N", "N", "N", "N", "N", "N", "Al", "Al", "Al", "Al", "Al", "Al", "Al", "N", "N", "N", "N", "N", "N", "N", "Al", "Al", "Al", "Al", "Al", "Al", "Al", "N", "N", "N", "N", "N", "N", "N", "Y", "Y", "Y", "Y", "As", "As", "As", "As", "Y", "Y", "Y", "Y", "As", "As", "As", "As", "Y", "Y", "Y", "Y", "As", "As", "As", "As"], "cartesian_positions_angstrom": [[3.105, 3.586, -14.068], [-0.75, 4.943, -14.038], [-0.002, 0.864, -14.036], [-3.911, 2.258, -14.037], [-1.558, 2.688, -12.665], [-2.374, 6.746, -12.425], [1.549, 5.331, -12.426], [-5.401, 4.057, -12.424], [3.032, 5.383, -10.312], [1.587, 2.626, -10.311], [-3.069, 5.443, -10.311], [-1.553, 2.69, -10.283], [-1.597, 7.993, -10.26], [0.089, 5.381, -10.26], [-4.704, 2.767, -10.258], [0.043, 3.57, -9.716], [-3.113, 3.634, -9.716], [-1.591, 0.867, -9.716], [3.105, 3.588, -9.696], [-6.294, 3.554, -9.612], [-1.485, 6.222, -9.612], [1.565, 6.364, -9.611], [0.015, 3.581, -7.778], [-3.11, 3.602, -7.778], [-1.565, 0.886, -7.778], [3.105, 3.586, -7.768], [-6.237, 3.578, -7.722], [-1.534, 6.26, -7.722], [1.558, 6.302, -7.721], [-1.553, 2.69, -7.212], [1.555, 2.689, -7.177], [3.105, 5.377, -7.178], [-3.107, 5.382, -7.178], [6.19, 5.37, -7.16], [0.019, 5.365, -7.161], [-4.657, 2.713, -7.16], [-4.655, 2.697, -5.26], [-3.107, 5.379, -5.27], [-1.552, 2.689, -5.286], [0.005, 5.373, -5.26], [-0.008, -0.001, -5.26], [1.554, 2.692, -5.27], [3.108, 5.378, -5.27], [-6.215, 3.587, -4.685], [3.106, 3.586, -4.684], [-3.1, 3.587, -4.685], [-1.552, 6.272, -4.685], [-1.557, 0.901, -4.685], [-0.002, 3.58, -4.685], [1.556, 6.278, -4.685], [-6.212, 3.586, -2.781], [3.106, 3.586, -2.781], [-3.106, 3.586, -2.781], [-1.553, 6.276, -2.781], [-1.553, 0.897, -2.781], [0.0, 3.586, -2.781], [1.553, 6.276, -2.781], [-4.659, 2.69, -2.193], [-3.106, 5.38, -2.193], [-1.553, 2.69, -2.193], [0.0, 5.38, -2.193], [0.0, 0.0, -2.193], [1.553, 2.69, -2.193], [3.106, 5.38, -2.193], [-4.659, 2.69, -0.294], [-3.106, 5.38, -0.294], [-1.553, 2.69, -0.294], [0.0, 5.38, -0.294], [0.0, 0.0, -0.294], [1.553, 2.69, -0.294], [3.106, 5.38, -0.294], [-6.212, 3.586, 0.294], [3.106, 3.586, 0.294], [-3.106, 3.586, 0.294], [-1.553, 6.276, 0.294], [-1.553, 0.897, 0.294], [0.0, 3.586, 0.294], [1.553, 6.276, 0.294], [-6.212, 3.586, 2.193], [3.106, 3.586, 2.193], [-3.106, 3.586, 2.193], [-1.553, 6.276, 2.193], [-1.553, 0.897, 2.193], [0.0, 3.586, 2.193], [1.553, 6.276, 2.193], [-4.659, 2.69, 2.781], [-3.106, 5.38, 2.781], [-1.553, 2.69, 2.781], [0.0, 5.38, 2.781], [0.0, 0.0, 2.781], [1.553, 2.69, 2.781], [3.106, 5.38, 2.781], [-4.662, 2.688, 4.675], [-3.108, 5.379, 4.674], [-1.55, 2.688, 4.675], [0.002, 5.382, 4.674], [0.002, 0.004, 4.676], [1.557, 2.686, 4.675], [3.107, 5.38, 4.67], [-6.211, 3.585, 5.296], [3.104, 3.591, 5.28], [-3.108, 3.581, 5.268], [-1.556, 6.279, 5.27], [-1.556, 0.892, 5.282], [0.006, 3.588, 5.271], [1.558, 6.275, 5.283], [-3.11, 3.566, 7.149], [-1.567, 6.29, 7.152], [0.021, 3.594, 7.154], [3.1, 3.592, 7.167], [1.561, 6.277, 7.171], [-1.556, 0.89, 7.171], [-6.211, 3.585, 7.198], [-3.116, 5.36, 7.738], [-1.532, 2.694, 7.74], [-0.011, 5.399, 7.748], [6.198, 5.382, 7.791], [1.564, 2.698, 7.794], [-4.652, 2.675, 7.797], [3.105, 5.377, 7.822], [-3.12, 5.286, 9.591], [-1.463, 2.734, 9.595], [-0.076, 5.443, 9.607], [6.176, 5.386, 9.69], [1.579, 2.703, 9.692], [-4.644, 2.657, 9.694], [3.111, 5.375, 9.724], [-6.213, 3.578, 10.256], [0.043, 3.663, 10.285], [-1.646, 6.27, 10.288], [-3.054, 3.52, 10.299], [-1.56, 0.949, 10.37], [3.145, 3.565, 10.396], [1.524, 6.248, 10.407], [0.924, 4.775, 12.167], [-2.448, 2.148, 12.172], [-3.065, 6.309, 12.198], [-6.2, 3.494, 12.471], [-0.053, 2.592, 13.871], [-0.699, 6.581, 13.887], [-3.859, 4.033, 13.895], [3.142, 5.312, 13.896], [-4.62, 1.724, 15.631], [-0.752, 0.352, 15.63], [-1.533, 4.402, 15.614], [2.331, 3.074, 15.626], [-2.3, 2.16, 17.255], [-6.191, 3.51, 17.254], [0.792, 4.863, 17.248], [-3.095, 6.193, 17.252], [-0.758, 6.643, 18.995], [3.119, 5.302, 18.997], [-3.863, 3.954, 19.002], [0.026, 2.618, 18.996], [-4.654, 1.714, 20.614], [-0.761, 0.371, 20.608], [-1.53, 4.397, 20.614], [2.352, 3.069, 20.615]]}, "structure_relaxed_in_r2scan": {"lattice_angstrom": [[6.212, 5.38, 0.0], [-7.765, 2.69, 0.0], [-2.299, 1.267, 36.426]], "species": ["Y", "Y", "Y", "Y", "As", "As", "As", "As", "Al", "Al", "Al", "Al", "Al", "Al", "Al", "N", "N", "N", "N", "N", "N", "N", "Al", "Al", "Al", "Al", "Al", "Al", "Al", "N", "N", "N", "N", "N", "N", "N", "Al", "Al", "Al", "Al", "Al", "Al", "Al", "N", "N", "N", "N", "N", "N", "N", "Al", "Al", "Al", "Al", "Al", "Al", "Al", "N", "N", "N", "N", "N", "N", "N", "Al", "Al", "Al", "Al", "Al", "Al", "Al", "N", "N", "N", "N", "N", "N", "N", "Al", "Al", "Al", "Al", "Al", "Al", "Al", "N", "N", "N", "N", "N", "N", "N", "Al", "Al", "Al", "Al", "Al", "Al", "Al", "N", "N", "N", "N", "N", "N", "N", "Al", "Al", "Al", "Al", "Al", "Al", "Al", "N", "N", "N", "N", "N", "N", "N", "Al", "Al", "Al", "Al", "Al", "Al", "Al", "N", "N", "N", "N", "N", "N", "N", "Y", "Y", "Y", "Y", "As", "As", "As", "As", "Y", "Y", "Y", "Y", "As", "As", "As", "As", "Y", "Y", "Y", "Y", "As", "As", "As", "As"], "cartesian_positions_angstrom": [[3.084, 3.588, -14.047], [-0.774, 4.944, -14.03], [-0.016, 0.865, -14.026], [-3.917, 2.253, -14.029], [-1.56, 2.696, -12.649], [-2.385, 6.76, -12.412], [1.535, 5.328, -12.415], [-5.392, 4.048, -12.416], [3.03, 5.383, -10.317], [1.588, 2.623, -10.315], [-3.065, 5.444, -10.314], [-1.552, 2.69, -10.269], [-1.602, 7.994, -10.263], [0.09, 5.375, -10.262], [-4.699, 2.77, -10.261], [0.045, 3.565, -9.71], [-3.109, 3.636, -9.71], [-1.594, 0.87, -9.71], [3.106, 3.586, -9.695], [-6.296, 3.552, -9.612], [-1.48, 6.222, -9.611], [1.566, 6.366, -9.611], [0.018, 3.581, -7.789], [-3.11, 3.605, -7.789], [-1.567, 0.883, -7.79], [3.106, 3.587, -7.783], [-6.236, 3.577, -7.735], [-1.532, 6.26, -7.736], [1.557, 6.302, -7.735], [-1.553, 2.69, -7.206], [1.558, 2.688, -7.171], [3.102, 5.376, -7.17], [-3.106, 5.384, -7.171], [6.19, 5.37, -7.155], [0.019, 5.365, -7.155], [-4.656, 2.713, -7.155], [-4.656, 2.697, -5.265], [-3.108, 5.379, -5.275], [-1.553, 2.69, -5.29], [0.005, 5.373, -5.265], [-0.008, -0.001, -5.265], [1.554, 2.692, -5.275], [3.107, 5.378, -5.274], [-6.215, 3.587, -4.677], [3.106, 3.586, -4.676], [-3.1, 3.588, -4.678], [-1.552, 6.273, -4.677], [-1.557, 0.901, -4.678], [-0.001, 3.581, -4.678], [1.555, 6.279, -4.677], [-6.212, 3.586, -2.781], [3.106, 3.586, -2.781], [-3.106, 3.586, -2.781], [-1.553, 6.276, -2.781], [-1.553, 0.897, -2.781], [0.0, 3.586, -2.781], [1.553, 6.276, -2.781], [-4.659, 2.69, -2.193], [-3.106, 5.38, -2.193], [-1.553, 2.69, -2.193], [0.0, 5.38, -2.193], [0.0, 0.0, -2.193], [1.553, 2.69, -2.193], [3.106, 5.38, -2.193], [-4.659, 2.69, -0.294], [-3.106, 5.38, -0.294], [-1.553, 2.69, -0.294], [0.0, 5.38, -0.294], [0.0, 0.0, -0.294], [1.553, 2.69, -0.294], [3.106, 5.38, -0.294], [-6.212, 3.586, 0.294], [3.106, 3.586, 0.294], [-3.106, 3.586, 0.294], [-1.553, 6.276, 0.294], [-1.553, 0.897, 0.294], [0.0, 3.586, 0.294], [1.553, 6.276, 0.294], [-6.212, 3.586, 2.193], [3.106, 3.586, 2.193], [-3.106, 3.586, 2.193], [-1.553, 6.276, 2.193], [-1.553, 0.897, 2.193], [0.0, 3.586, 2.193], [1.553, 6.276, 2.193], [-4.659, 2.69, 2.781], [-3.106, 5.38, 2.781], [-1.553, 2.69, 2.781], [0.0, 5.38, 2.781], [0.0, 0.0, 2.781], [1.553, 2.69, 2.781], [3.106, 5.38, 2.781], [-4.663, 2.689, 4.678], [-3.108, 5.379, 4.678], [-1.551, 2.688, 4.678], [0.001, 5.382, 4.678], [0.001, 0.003, 4.679], [1.555, 2.687, 4.678], [3.106, 5.38, 4.673], [-6.211, 3.586, 5.289], [3.104, 3.591, 5.274], [-3.108, 3.582, 5.264], [-1.556, 6.279, 5.266], [-1.556, 0.893, 5.276], [0.005, 3.588, 5.267], [1.558, 6.275, 5.276], [-3.11, 3.566, 7.154], [-1.567, 6.29, 7.157], [0.02, 3.594, 7.159], [3.098, 3.592, 7.17], [1.561, 6.277, 7.173], [-1.556, 0.89, 7.174], [-6.212, 3.585, 7.201], [-3.118, 5.362, 7.723], [-1.533, 2.693, 7.726], [-0.01, 5.4, 7.734], [6.199, 5.382, 7.777], [1.562, 2.698, 7.781], [-4.653, 2.676, 7.782], [3.105, 5.378, 7.807], [-3.122, 5.288, 9.587], [-1.467, 2.733, 9.594], [-0.075, 5.442, 9.606], [6.173, 5.383, 9.691], [1.573, 2.707, 9.697], [-4.641, 2.658, 9.696], [3.109, 5.375, 9.731], [-6.212, 3.578, 10.236], [0.037, 3.665, 10.26], [-1.644, 6.268, 10.259], [-3.054, 3.524, 10.269], [-1.557, 0.949, 10.34], [3.143, 3.563, 10.363], [1.521, 6.25, 10.373], [0.894, 4.801, 12.188], [-2.415, 2.152, 12.192], [-3.078, 6.279, 12.21], [-6.2, 3.495, 12.464], [-0.036, 2.601, 13.843], [-0.712, 6.588, 13.857], [-3.851, 4.019, 13.861], [3.143, 5.313, 13.863], [-4.631, 1.717, 15.654], [-0.761, 0.359, 15.651], [-1.538, 4.403, 15.64], [2.331, 3.068, 15.651], [-2.301, 2.159, 17.243], [-6.188, 3.513, 17.243], [0.795, 4.862, 17.234], [-3.089, 6.191, 17.24], [-0.763, 6.638, 19.012], [3.116, 5.304, 19.014], [-3.869, 3.957, 19.018], [0.019, 2.612, 19.013], [-4.642, 1.705, 20.613], [-0.754, 0.376, 20.61], [-1.525, 4.407, 20.615], [2.353, 3.064, 20.614]]}}], "run_times": ["structure search with the learned potential PET-MAD (158 atoms): 597 s on 16 vCPUs (AMD EPYC).", "r²SCAN relaxation in our DFT code (158 atoms): 177 s on 16 vCPUs (AMD EPYC).", "r²SCAN single point in our DFT code (158 atoms): 380 s on 16 vCPUs (AMD EPYC)."]}